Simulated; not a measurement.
{"formula": "Mn3Nb6O11", "space_group": "P-3m1", "property": "band gap and magnetic moments under pressure", "method": {"name": "r²SCAN+U (U = 1.7 eV on Mn), from cells of slightly less and more volume with the shape and atoms relaxed, at 0 K", "program": "dft", "known_error": "In our tests of r²SCAN on nine mostly stiff crystals without moments, the gap's dE/d ln V was on average 1.0 eV from the measured one and its dE/dP 7 meV per GPa, though a soft crystal's error per GPa can be many times that, and those tests say nothing of a magnet's slopes."}, "notes": ["The remaining notes are on the crystal's structure and ground state.", "In our tests on oxides of divalent Mn or Ni, the gap in r²SCAN with a U was mostly too narrow, by up to 1.8 eV.", "r²SCAN+U can choose the wrong magnetic order, or give one to a crystal that really has none."], "caution": "Some of these results are doubtful; see the notes after them.", "values": {"gap_slope_with_pressure_meV_per_GPa": -6.9, "gap_slope_with_log_volume_eV": 1.35, "least_direct_gap_slope_with_log_volume_eV": 0.55, "log_moment_slope_with_log_volume": 0.13, "hydrostatic_bulk_modulus_GPa": 195}, "structure": {"cell": {"a": 6.086, "c": 7.646}, "sites": [["Mn", "1a", 0, 0, 0], ["Mn", "2d", "1/3", "2/3", 0.0697], ["Nb", "6i", 0.1543, 0.8457, 0.6486], ["O", "2d", "1/3", "2/3", 0.8029], ["O", "3f", 0.5, 0, 0.5], ["O", "6i", 0.1566, 0.8434, 0.1841]], "relaxed_in": "r²SCAN+U (U = 1.7 eV on Mn)", "starting_structure": "a calculated one from the Materials Project"}, "ground_state": {"method": "r²SCAN+U", "program": "dft", "energy_above_hull_meV_per_atom": 0, "band_gap_eV": 0.59, "magnetic_order": "antiferromagnetic", "kind_of_order_is_decided_in_this_method": false}, "notes_on_the_results": {"notes": ["With 2% less and more volume (steps of 0.02 in ln V), and the shape and atoms relaxed, in the same magnetic order, the pressure changes by +4.08 and −3.73 GPa, which is a bulk modulus of 195 GPa. Each 1% of volume changes a by 0.33% and c by 0.33%.", "The r²SCAN+U gap changes by −27 meV when squeezed and by +26 meV when stretched, so dE/d ln V is 1.35 eV and dE/dP is −6.9 meV per GPa.", "The least direct gap changes by −11 meV when squeezed and by +11 meV when stretched, so its dE/d ln V is 0.55 eV and its dE/dP is −2.8 meV per GPa.", "The integral of the spin density's size, which is 0.73 μB per atom, changes by −0.27% when squeezed and by +0.26% when stretched, so d ln m/d ln V is 0.13.", "A slope of under 1 eV in the volume is within the method's error, so even its sign is unsure.", "The remaining notes are on the crystal's structure and ground state.", "The lowest calculated mixture of competing phases rests on the fitted energy of Mn, with which that metal's compounds are usually off by 0.1 eV for each of its atoms, and seldom by over 0.3. Alloys and other metal-rich compounds of Mn are left out in r²SCAN+U, and one of them might lower the mixture.", "The magnetic order is undecided, since the lowest states are too close to rank with confidence.", "The gap depends on the order: in r²SCAN+U and on the same k-points, another state, with a net moment of 5.0 μB per formula unit, has a gap that is 0.11 eV narrower."]}, "run_times": {"this_property": ["r²SCAN+U relaxation in a fixed cell, 5 runs (40 atoms, 72 k-points, spin-polarised): from 17 s (1 step) to 46 s (5 steps) on 16 vCPUs (AMD EPYC), summing to 2.7 min.", "r²SCAN+U single point with band energies, 3 runs (40 atoms, 72 k-points, bands at 21 k-points, spin-polarised): 23 to 29 s each on 16 vCPUs (AMD EPYC), summing to 77 s.", "Together these used 63 vCPU-minutes."]}}